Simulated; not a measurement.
{"formula": "Nb2AlC", "space_group": "P6_3/mmc", "property": "the elastic constants, and the bulk, shear and Young's moduli", "method": {"name": "small strains, starting from the crystal as relaxed in AM05", "program": "VASP 6.6.1", "run_in": "AM05", "as_run": ["VASP strained the relaxed crystal, in AM05."], "in_general": "The cell is strained slightly along each independent direction, its atoms are relaxed, and the elastic constants are read from the stresses, in the ground state's own method and magnetic order. The moduli are Hill's means for a dense polycrystal at 0 K. They say how a perfect crystal gives at first, and nothing of when it yields or breaks. Our DFT code, VASP or ABINIT gives the forces and stresses, and our own scripts fit the constants to them. Outside our DFT code they also relax the atoms, and they correct VASP's stress for its cutoff."}, "notes": ["VASP strained the relaxed crystal, in AM05."], "structure": {"cell": {"a": 3.083, "c": 13.869}, "sites": [["Nb", "4f", "1/3", "2/3", 0.5889], ["Al", "2c", "1/3", "2/3", 0.25], ["C", "2a", 0, 0, 0]], "relaxed_in": "AM05", "starting_structure": "a calculated one from the Materials Project"}, "values": {"bulk_modulus_in_GPa": 187, "shear_modulus_in_GPa": 124, "Young's_modulus_in_GPa": 305}, "notes_on_the_results": {"notes": ["Elastic constants in GPa (atoms relaxed under strains of about 2%, x along a and y in the plane of a and b): C₁₁ = 337, C₁₂ = 99.3, C₁₃ = 125, C₃₃ = 311, C₄₄ = 149.", "A polycrystal, by Hill's mean: bulk modulus 187 GPa, shear modulus 124 GPa, Young's modulus 305 GPa, Poisson's ratio 0.23."]}, "run_times": {"this_calculation": ["The learned potential PET-OMat, finite-difference Hessian to precondition DFT's relaxation, 4 runs (8 atoms): 8 to 10 s each on 4 vCPUs (AMD EPYC), summing to 36 s.", "VASP, AM05 relaxation in a fixed cell for the elastic constants, 4 runs (8 atoms, 2,420 k-points): from 2.4 min (2 steps) to 21 min (3 steps) on 16 vCPUs, summing to 47 min.", "Together these used 12 vCPU-hours."]}}